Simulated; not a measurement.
{"formula": "MnAl3", "space_group": "P4_2/mnm", "property": "plasma frequency and Fermi velocity", "method": {"name": "r²SCAN", "program": "The DFT code and BoltzTraP2 26.3.1", "known_error": "In our tests on 28 metals, its plasma frequencies missed the measured ones by 13% in the median and were mostly too high, most of all in the magnets Fe and FeSn, at 1.7 and 2.6 times the measured."}, "notes": ["BoltzTraP2 interpolated the bands from 360 irreducible k-points. The sums over the Fermi surface are at 300 K, without spin–orbit coupling. The plasma frequency is Drude's, unscreened. All electrons are taken to have one mean free path λ, which isn't calculated. Correlations that make electrons heavier are left out.", "These are the figures of the magnetic order that is given, and can change much with that order.", "The remaining notes are on the crystal's structure and ground state.", "r²SCAN can give a metal moments that are too large, or that the real one lacks, and can choose the wrong order."], "caution": "Some of these results are doubtful; see the notes after them.", "structure": {"cell": {"a": 6.334, "c": 6.48}, "sites": [["Mn", "4f", 0.1405, 0.1405, 0], ["Al", "4c", 0, 0.5, 0], ["Al", "8j", 0.3372, 0.3372, 0.2575]], "relaxed_in": "r²SCAN", "starting_structure": "a calculated one from the Alexandria database"}, "values": {"plasma_frequency_eV": 0.94, "rms_fermi_velocity_1e5_m_per_s": 2.25, "resistivity_times_mean_free_path_1e-16_ohm_m2": 139, "lowest_plasma_frequency_eV": 0.92, "highest_plasma_frequency_eV": 0.99, "resistivity_times_mean_free_path_along_best_axis_1e-16_ohm_m2": 139, "resistivity_times_mean_free_path_along_worst_axis_1e-16_ohm_m2": 140}, "ground_state": {"method": "r²SCAN", "program": "dft", "energy_above_hull_meV_per_atom": 90, "magnetic_order": "antiferromagnetic"}, "notes_on_the_results": {"notes": ["The plasma frequency is 0.92 eV in the ab plane and 0.99 along c, with a root mean square of 0.94. On their own k-mesh, these sums have 0.11 states per eV and atom at the Fermi level.", "The resistivity times λ is 139 × 10⁻¹⁶ Ω m² in the ab plane and 140 along c, with a harmonic mean of 139.", "In this method it has few carriers, whose number rests on a slight overlap of the bands, so these figures are only rough.", "The remaining notes are on the crystal's structure and ground state.", "Another structure of this formula, one built by analogy with a form of CrAl₃, in space group I4/mmm, lies 85 meV per atom below the crystal."]}, "run_times": {"this_property": ["r²SCAN single point with band energies, 5 runs (16 atoms, 320 k-points, spin-polarised): from 21 s (bands at 63 k-points) to 32 s (bands at 320 k-points) on 16 vCPUs (AMD EPYC), summing to 2.3 min.", "BoltzTraP2, band interpolation and Boltzmann transport, 3 runs (16 atoms, 12 bands): from 3 s (63 irreducible k-points) to 5 s (150 irreducible k-points) on 4 vCPUs (Intel Xeon), summing to 12 s.", "Together these used 38 vCPU-minutes."]}}